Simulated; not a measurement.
{"material": "ZrO2 with Lu on 6.25% of the cation sites and compensating vacancies on 1.56% of the O sites, as a (111) film at 0% biaxial strain", "series": ["ZrO2 with 2 X on cation sites and 1 anion vacancy, in a cell of 32 formula units, as a (111) film at 0% strain: the element X changes", "Fluorite oxides with 2 Lu on cation sites and 1 anion vacancy, in a cell of 32 formula units, as a (111) film at 0% strain: the host changes", "ZrO2 with 2 Lu on cation sites and 1 anion vacancy, in a cell of 32 formula units, as a (111) film: the strain changes"], "method": "Plane-wave PAW DFT in our DFT code, with static nuclei, in a neutral periodic cell of 32 formula units, Zr30Lu2O63. Structures were searched with the learned potential PET-MAD, which also proposed the steps, and relaxed on r²SCAN+rVV10's forces at the k-point (¼, ¼, ¼). Values in r²SCAN, PBEsol and LDA are each relaxed again in that functional, on its own lattice, and HSE06's are single points on the r²SCAN+rVV10 structures. Energies, gaps and charges are taken on four k-points that include Γ, after a search for lower electronic states, which also tries spin in the main method, and in the others if the gap is narrow. A gap is between the last filled and the first empty level there, a defect's included. The smooth cutoff is centred at 570 eV, or 510 eV in HSE06. The film is a bulk cell with no surfaces, whose plane is held at this strain from the same composition's stress-free polar phase (positive is tensile). It can stretch and shear out of that plane. The polar phase's long axis is a, its polar and spacer layers alternate along b, and its polar axis is c. Space groups are those of the pure oxides. The starting state was tested for a plateau by relaxing its atoms further, towards 0.001 eV/Å, and then its cell if they moved, and any fall of over 0.5 meV per formula unit was kept. The reversed states and any minimum on a route weren't tested so. The cations are in one fixed quasi-random arrangement. Coordinations are Hoppe's effective ones, with their weighted bond lengths. The dopants' and vacancies' sites aren't searched again in the reversed state, so it can differ in energy. Uniform reversal is a climbing elastic band on which the rows of anions along c are held in step, as is the ions' net shift along a and b. The atoms are otherwise free. A barrier is its top over the starting state. That top wasn't tested for a second unstable direction, so a lower way may lie beside it. The polarisation is half the charge that a reversal moves along c, by Berry phases. Those phases, and the images' and the reversed state's energies, are at (¼, ¼, ¼). The steepest slope is the field along c at which the band's own path would run downhill throughout. Nothing is relaxed in a field, so it only estimates the intrinsic coercive field. Real films switch by nuclei and moving walls, at lower fields. The free path holds no atoms, and its barrier depends on the cell's size. It was searched with PET-MAD, on which its way between the saddles rests. The other methods have only the saddle that is highest in the main one.", "known_errors": ["The checks against measurements give mean differences, for r²SCAN+rVV10 unless another method is named. Our marks were set beforehand. A value's is in brackets, and changes between compositions or stresses have to be within 50% of their size, with 80% going the right way.", "The polarisation by the tetragonal route, against spontaneous ones inferred from Y-doped HfO2 films: 12% off on 3 values (mark 20%). This met our marks.", "That polarisation, against √3 times the remanent one of (111) HfO2 films with Ce, Y or Zr: 2.1 times as large on 5 values (mark 20%); the changes are 46% off; 2 of 2 go the right way. This missed our marks. A remanent value counts only the part of a film that is polar and switches.", "The steepest slope of a uniform reversal's energy against its polarisation, on the route where it's least, against the coercive fields along c of (111) HfO2 films with Ce, Y or Zr: 7.7 times as large on 5 values (mark 50%). This missed our marks. Films switch by nuclei and moving walls.", "Barriers have no measured values. Other dopants weren't checked, nor the effects of vacancies or strain.", "VASP's r²SCAN+rVV10 differs by 4% on 22 barriers (of 74 meV per formula unit on average).", "In undoped crystals, on 24 barriers (of 106 meV per formula unit on average), the differences from the RPA are 5% for r²SCAN+rVV10, 7% for r²SCAN, 5% for PBEsol, 9% for LDA and 12% for HSE06.", "The free path is searched twice, the second time harder, and the lower sound one is kept. ", "Our DFT code warns that the Berry phases' mesh is coarse, but 2×2×4 k-points changed 15 polarisations by 0.3% at most.", "Another quasi-random arrangement of the dopants changed 48 uniform barriers by 11% on average, and 37 meV per formula unit at most."], "starting_state": {"r²SCAN+rVV10": {"a_b_c_A": [5.27, 5.07, 5.112], "volume_per_cation_site_A3": 34.15, "by_element": {"Lu": {"coordination": 6.3, "bond_A": 2.219, "bader_charge_e": 2.21}, "Zr": {"coordination": 6.7, "bond_A": 2.144, "bader_charge_e": 2.69}, "O": {"coordination": 3.4, "bond_A": 2.146, "bader_charge_e": -1.35}}, "mean_anion_shifts_from_fluorite_A": {"tetragonal_along_a": 0.344, "polar_along_c": 0.27, "antipolar_along_c": 0.263}, "mean_stress_in_the_plane_GPa": 0.1}, "gap_eV": {"r²SCAN+rVV10": 3.73, "HSE06": 4.85}}, "uniform_reversal": {"by the tetragonal structure": {"motion": "The threefold oxygens go back through their fluorite sites, and the same layers end polar.", "barrier_meV_per_formula_unit": {"r²SCAN+rVV10": 31.1, "r²SCAN": 31.1, "PBEsol": 31.2, "HSE06": 31.3}, "polarisation_uC_per_cm2": {"r²SCAN+rVV10": 48.8, "r²SCAN": 47.1, "PBEsol": 49.6, "LDA": 51.2}, "steepest_slope_as_a_field_there_and_back_MV_per_cm": {"r²SCAN+rVV10": [7.9, 7.0], "r²SCAN": [8.0, 7.1], "PBEsol": [7.9, 7.1], "LDA": [8.1, 7.3]}, "reversed_state's_energy_meV_per_formula_unit": {"r²SCAN+rVV10": 8.7, "r²SCAN": 8.6, "PBEsol": 8.2, "LDA": 7.7}, "r²SCAN+rVV10": {"tetragonal_minimum": "yes", "polarisation_normal_to_the_film_uC_per_cm2": 28.4, "anions'_mean_travel_against_the_cations_A": 0.536, "effective_charge_of_an_anion_over_that_travel_e": -1.97, "images": {"charge_switched_uC_per_cm2": [0.0, 6.2, 12.5, 18.7, 24.2, 36.0, 47.8, 58.5, 67.4, 74.3, 83.8, 91.1, 97.7], "energy_meV_per_formula_unit": [0.0, 4.9, 15.3, 23.5, 25.9, 17.7, 10.0, 17.3, 27.6, 31.1, 24.3, 13.7, 8.7], "largest_force_left_eV_per_A": 0.06}}, "top": {"r²SCAN+rVV10": {"a_b_c_A": [5.251, 5.094, 5.097], "angles_deg": [89.8, 90.3, 90.0], "volume_per_cation_site_A3": 34.09, "by_element": {"Lu": {"coordination": 6.5, "bond_A": 2.223, "bader_charge_e": 2.22}, "Zr": {"coordination": 6.4, "bond_A": 2.137, "bader_charge_e": 2.69}, "O": {"coordination": 3.3, "bond_A": 2.142, "bader_charge_e": -1.35}}, "mean_anion_shifts_from_fluorite_A": {"tetragonal_along_a": 0.292, "polar_along_c": -0.13, "antipolar_along_c": -0.104}, "mean_stress_in_the_plane_GPa": -0.4}, "gap_eV": {"r²SCAN+rVV10": 4.12, "HSE06": 5.26}}}, "with the layers changing roles": {"motion": "The spacer layers turn polar as the polar ones turn into spacers. Halfway is the Pbcn structure, or the tetragonal one where the antipolar shift vanishes.", "barrier_meV_per_formula_unit": {"r²SCAN+rVV10": 34.2, "r²SCAN": 33.5, "PBEsol": 34.1, "HSE06": 33.3}, "polarisation_uC_per_cm2": {"r²SCAN+rVV10": 48.6, "r²SCAN": 46.7, "PBEsol": 49.2, "LDA": 50.9}, "steepest_slope_as_a_field_there_and_back_MV_per_cm": {"r²SCAN+rVV10": [7.8, 6.8], "r²SCAN": [8.0, 6.9], "PBEsol": [7.8, 6.7], "LDA": [8.4, 6.7]}, "reversed_state's_energy_meV_per_formula_unit": {"r²SCAN+rVV10": 13.5, "r²SCAN": 13.1, "PBEsol": 14.1, "LDA": 14.9}, "antipolar_shift_near_halfway_A": {"r²SCAN+rVV10": 0.01, "r²SCAN": 0.01, "PBEsol": 0.01, "LDA": 0.01}, "r²SCAN+rVV10": {"polarisation_normal_to_the_film_uC_per_cm2": 28.3, "anions'_mean_travel_against_the_cations_A": 0.534, "effective_charge_of_an_anion_over_that_travel_e": -1.97, "images": {"charge_switched_uC_per_cm2": [0.0, 4.3, 8.6, 13.0, 17.7, 22.8, 28.5, 34.6, 41.3, 49.6, 56.3, 62.3, 68.5, 74.7, 79.2, 83.9, 88.4, 92.8, 97.2], "energy_meV_per_formula_unit": [0.0, 2.4, 8.3, 15.8, 22.4, 26.3, 26.1, 21.9, 16.5, 13.2, 16.7, 23.9, 30.9, 34.2, 32.7, 27.8, 21.4, 15.9, 13.5], "largest_force_left_eV_per_A": 0.06}}, "top": {"r²SCAN+rVV10": {"a_b_c_A": [5.248, 5.099, 5.094], "angles_deg": [89.8, 90.4, 90.0], "volume_per_cation_site_A3": 34.08, "by_element": {"Lu": {"coordination": 6.5, "bond_A": 2.224, "bader_charge_e": 2.21}, "Zr": {"coordination": 6.3, "bond_A": 2.136, "bader_charge_e": 2.69}, "O": {"coordination": 3.3, "bond_A": 2.141, "bader_charge_e": -1.35}}, "mean_anion_shifts_from_fluorite_A": {"tetragonal_along_a": 0.294, "polar_along_c": -0.131, "antipolar_along_c": 0.116}, "mean_stress_in_the_plane_GPa": -0.8}, "gap_eV": {"r²SCAN+rVV10": 4.08, "HSE06": 5.21}}}, "across the cation planes": {"motion": "The threefold oxygens go on through a plane of cations, by the Pbcm structure. That moves charge the opposite way to the other two routes.", "barrier_meV_per_formula_unit": {"r²SCAN+rVV10": 138.5, "r²SCAN": 149.3, "PBEsol": 141.2, "LDA": 141.3, "HSE06": 168.4}, "polarisation_uC_per_cm2": {"r²SCAN+rVV10": 66.3, "r²SCAN": 67.5, "PBEsol": 66.1, "LDA": 66.4}, "steepest_slope_as_a_field_there_and_back_MV_per_cm": {"r²SCAN+rVV10": [15.9, 14.6], "r²SCAN": [16.7, 15.4], "PBEsol": [16.5, 15.1], "LDA": [17.1, 15.9]}, "reversed_state's_energy_meV_per_formula_unit": {"r²SCAN+rVV10": 1.9, "r²SCAN": 2.0, "PBEsol": 1.9, "LDA": 1.8}, "r²SCAN+rVV10": {"polarisation_normal_to_the_film_uC_per_cm2": 38.6, "anions'_mean_travel_against_the_cations_A": 0.715, "effective_charge_of_an_anion_over_that_travel_e": -2.01, "images": {"charge_switched_uC_per_cm2": [0.0, 7.5, 17.3, 30.5, 46.7, 65.1, 84.1, 100.9, 114.8, 125.1, 132.6], "energy_meV_per_formula_unit": [0.0, 7.2, 32.9, 77.0, 119.8, 138.3, 119.9, 77.0, 34.1, 8.9, 1.9], "largest_force_left_eV_per_A": 0.08}}, "top": {"r²SCAN+rVV10": {"a_b_c_A": [5.312, 5.02, 5.036], "angles_deg": [91.4, 90.3, 90.1], "volume_per_cation_site_A3": 33.56, "by_element": {"Lu": {"coordination": 5.9, "bond_A": 2.215, "bader_charge_e": 2.21}, "Zr": {"coordination": 6.1, "bond_A": 2.127, "bader_charge_e": 2.67}, "O": {"coordination": 3.1, "bond_A": 2.118, "bader_charge_e": -1.34}}, "mean_anion_shifts_from_fluorite_A": {"tetragonal_along_a": 0.356, "polar_along_c": 0.613, "antipolar_along_c": 0.613}, "mean_stress_in_the_plane_GPa": 1.5}, "gap_eV": {"r²SCAN+rVV10": 3.6, "HSE06": 4.65}}}}, "easiest_uniform_route": {"r²SCAN+rVV10": "by the tetragonal structure", "r²SCAN": "by the tetragonal structure", "PBEsol": "by the tetragonal structure", "HSE06": "by the tetragonal structure or with the layers changing roles (within 2 meV)"}, "lowest_free_path_found": {"search": "PET-MAD relaxed 14 paths, towards 3 reversed states. The one that was kept, by its r²SCAN+rVV10 top, began as the route by the tetragonal structure, taken as a moving front. It has 2 high summits in PET-MAD, of which r²SCAN+rVV10 refined 1.", "barrier_meV_per_formula_unit": {"r²SCAN+rVV10": 28.0, "r²SCAN": 28.2, "PBEsol": 27.9, "LDA": 23.6, "HSE06": 28.2}, "r²SCAN+rVV10": {"barrier_eV_per_cell": 0.9, "barrier_over_the_lowest_uniform_one": 0.9, "rows_of_oxygen_at_the_top": {"under a fifth of the way": 0, "on their way": 6, "over four fifths of the way": 2}}, "top": {"r²SCAN+rVV10": {"a_b_c_A": [5.249, 5.094, 5.099], "angles_deg": [89.8, 90.4, 90.0], "volume_per_cation_site_A3": 34.08, "by_element": {"Lu": {"coordination": 6.6, "bond_A": 2.228, "bader_charge_e": 2.22}, "Zr": {"coordination": 6.4, "bond_A": 2.139, "bader_charge_e": 2.69}, "O": {"coordination": 3.3, "bond_A": 2.144, "bader_charge_e": -1.35}}, "mean_anion_shifts_from_fluorite_A": {"tetragonal_along_a": 0.293, "polar_along_c": -0.135, "antipolar_along_c": -0.108}, "mean_stress_in_the_plane_GPa": -0.3}, "gap_eV": {"r²SCAN+rVV10": 4.2, "HSE06": 5.33}}}, "changes": {"from": "ZrO2 with Lu on 6.25% of the cation sites and compensating vacancies on 1.56% of the O sites, stress-free", "the barrier to uniform reversal by the tetragonal structure, in meV per formula unit": {"r²SCAN+rVV10": 1.2, "r²SCAN": 1.0, "PBEsol": 1.3, "HSE06": 1.0, "methods_agree_on_the_sign": "too close to tell"}, "the barrier to uniform reversal with the layers changing roles, in meV per formula unit": {"r²SCAN+rVV10": 0.3, "r²SCAN": -0.1, "PBEsol": 0.2, "LDA": 0.6, "HSE06": -0.2, "methods_agree_on_the_sign": "too close to tell"}, "the barrier to uniform reversal across the cation planes, in meV per formula unit": {"r²SCAN+rVV10": 2.5, "r²SCAN": 1.4, "PBEsol": 1.5, "LDA": 4.0, "HSE06": 0.1, "methods_agree_on_the_sign": "too close to tell"}, "the barrier on the lowest free path found, in meV per formula unit": {"r²SCAN+rVV10": 1.0, "r²SCAN": 0.7, "PBEsol": 1.0, "LDA": 1.8, "HSE06": 0.7, "methods_agree_on_the_sign": "too close to tell"}, "the polarisation that reverses by the tetragonal structure, in μC/cm²": {"r²SCAN+rVV10": 0.0, "r²SCAN": 0.0, "PBEsol": 0.0, "LDA": 0.0, "methods_agree_on_the_sign": "too close to tell"}, "the polarisation that reverses across the cation planes, in μC/cm²": {"r²SCAN+rVV10": -0.1, "r²SCAN": -0.1, "PBEsol": -0.1, "LDA": 0.0, "methods_agree_on_the_sign": "too close to tell"}}, "r²SCAN+rVV10_structure_at_the_top_by_the_tetragonal_structure": {"cell_A": [[10.503, 0.046, -0.017], [-0.046, 10.188, -0.017], [-0.046, 0.046, 10.194]], "fractional_positions": {"Lu": "0.9881 0.0072 0.0275; 0.2498 0.5104 0.2831", "Zr": "0.9927 0.0054 0.5279; 0.0139 0.2474 0.2763; 0.0025 0.2521 0.7757; 0.9937 0.5079 0.0298; 0.9930 0.5026 0.5239; 0.0111 0.7517 0.2724; 0.0070 0.7465 0.7777; 0.2558 0.0030 0.2753; 0.2554 0.9984 0.7713; 0.2334 0.2342 0.0103; 0.2403 0.2452 0.5278; 0.2578 0.5057 0.7794; 0.2418 0.7482 0.0267; 0.2411 0.7422 0.5282; 0.4914 0.0062 0.0262; 0.4910 0.0042 0.5265; 0.5118 0.2419 0.2831; 0.5013 0.2501 0.7781; 0.5098 0.5115 0.0154; 0.4925 0.5040 0.5232; 0.5081 0.7437 0.2746; 0.5050 0.7529 0.7717; 0.7627 0.0070 0.2810; 0.7590 0.0041 0.7750; 0.7380 0.2461 0.0301; 0.7418 0.2439 0.5314; 0.7595 0.5044 0.2772; 0.7603 0.5074 0.7765; 0.7440 0.7538 0.0253; 0.7433 0.7450 0.5243", "O": "0.1428 0.1212 0.1490; 0.1065 0.1128 0.3956; 0.1434 0.1128 0.6450; 0.1081 0.1222 0.8944; 0.1109 0.3694 0.1310; 0.1575 0.3573 0.3881; 0.0837 0.3575 0.6273; 0.1578 0.3621 0.8744; 0.1408 0.6234 0.1432; 0.1046 0.6204 0.4000; 0.1454 0.6115 0.6481; 0.1071 0.6153 0.8966; 0.0955 0.8636 0.1337; 0.1702 0.8599 0.3801; 0.0869 0.8588 0.6283; 0.1628 0.8580 0.8765; 0.3896 0.1536 0.1428; 0.3567 0.1343 0.3999; 0.3940 0.1309 0.6508; 0.3524 0.1255 0.8948; 0.4133 0.3909 0.3671; 0.3385 0.3855 0.6341; 0.3993 0.3783 0.9058; 0.3969 0.6129 0.1487; 0.3619 0.6427 0.4054; 0.3956 0.6280 0.6531; 0.3596 0.6324 0.9002; 0.3382 0.8944 0.1241; 0.4213 0.8981 0.3679; 0.3404 0.8851 0.6264; 0.4120 0.8900 0.8758; 0.6400 0.1132 0.1517; 0.6110 0.1120 0.4036; 0.6412 0.1183 0.6532; 0.5996 0.1279 0.9032; 0.5754 0.3615 0.1322; 0.6664 0.3568 0.3796; 0.5842 0.3598 0.6306; 0.6543 0.3758 0.8866; 0.6499 0.6169 0.1429; 0.6064 0.6108 0.3933; 0.6451 0.6143 0.6430; 0.6101 0.6269 0.8913; 0.5805 0.8548 0.1220; 0.6678 0.8539 0.3715; 0.5880 0.8604 0.6258; 0.6586 0.8712 0.8812; 0.8864 0.1459 0.1536; 0.8589 0.1376 0.4033; 0.8939 0.1341 0.6496; 0.8480 0.1411 0.8962; 0.8364 0.3966 0.1218; 0.9156 0.3949 0.3705; 0.8364 0.3901 0.6285; 0.9126 0.3952 0.8769; 0.8964 0.6369 0.1499; 0.8552 0.6343 0.3995; 0.8956 0.6343 0.6486; 0.8570 0.6358 0.9005; 0.8337 0.8923 0.1300; 0.9191 0.8959 0.3731; 0.8336 0.8954 0.6184; 0.9080 0.8887 0.8686"}}, "run_times": ["tighter r²SCAN+rVV10 relaxations of the phases in our DFT code, 6 runs (95 atoms): 56 to 254 s each on 8 vCPUs (AMD EPYC 9755, Intel Xeon).", "one route's r²SCAN+rVV10 relaxations and elastic bands in our DFT code, with starts and steps from PET-MAD, 3 runs (95 atoms): 944 to 1,381 s each on 4 vCPUs (AMD EPYC).", "one route's r²SCAN+rVV10 relaxations and elastic bands in our DFT code, with starts and steps from PET-MAD (95 atoms): 971 s on 8 vCPUs (AMD EPYC).", "a search for paths with PET-MAD, and its r²SCAN+rVV10 saddles in our DFT code, 2 runs (95 atoms): 746 to 1,213 s each on 16 vCPUs (AMD EPYC).", "r²SCAN+rVV10 single points in our DFT code, with a search for lower electronic states and Bader charges (95 atoms): 2,975 s on 8 vCPUs (Intel Xeon).", "the phases, bands and saddle relaxed again in r²SCAN, in our DFT code, with steps from PET-MAD, 2 runs (95 atoms): 674 to 1,428 s each on 8 vCPUs (AMD EPYC 9755, Intel Xeon).", "tighter r²SCAN relaxations of the phases in our DFT code, 2 runs (95 atoms): 59 to 245 s each on 8 vCPUs (AMD EPYC, AMD EPYC 9755).", "r²SCAN single points in our DFT code, with a search for lower electronic states (95 atoms): 2,384 s on 8 vCPUs (Intel Xeon).", "the phases, bands and saddle relaxed again in PBEsol, in our DFT code, with steps from PET-MAD, 2 runs (95 atoms): 72 to 1,034 s each on 8 vCPUs (AMD EPYC 9755, Intel Xeon).", "tighter PBEsol relaxations of the phases in our DFT code, 2 runs (95 atoms): 49 to 141 s each on 8 vCPUs (AMD EPYC 9755, Intel Xeon).", "PBEsol single points in our DFT code, with a search for lower electronic states (95 atoms): 235 s on 8 vCPUs (Intel Xeon).", "the phases, bands and saddle relaxed again in LDA, in our DFT code, with steps from PET-MAD, 2 runs (95 atoms): 76 to 1,272 s each on 8 vCPUs (AMD EPYC, AMD EPYC 9755).", "tighter LDA relaxations of the phases in our DFT code, 2 runs (95 atoms): 44 to 146 s each on 8 vCPUs (AMD EPYC 9755, Intel Xeon).", "LDA single points in our DFT code, with a search for lower electronic states (95 atoms): 112 s on 8 vCPUs (AMD EPYC).", "HSE06 single points in our DFT code, with a search for lower electronic states, 2 runs (95 atoms): 58 to 64 s each on one H100.", "r²SCAN+rVV10 single points in our DFT code, with a search for lower electronic states and Berry phases (95 atoms): 816 s on 16 vCPUs (AMD EPYC).", "r²SCAN single points in our DFT code, with a search for lower electronic states and Berry phases (95 atoms): 2,080 s on 8 vCPUs (AMD EPYC 9755).", "PBEsol single points in our DFT code, with a search for lower electronic states and Berry phases (95 atoms): 478 s on 8 vCPUs (AMD EPYC 9755).", "LDA single points in our DFT code, with a search for lower electronic states and Berry phases (95 atoms): 564 s on 8 vCPUs (AMD EPYC 9755)."]}